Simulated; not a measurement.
{"formula": "Sr3LaMn4O12", "space_group": "Im-3m", "property": "orbital make-up of the electronic states", "method": {"name": "r²SCAN+U (U = 1.7 eV on Mn), with Löwdin's projections of the states", "program": "our DFT code", "known_error": "In our tests on eleven compounds of Cr to Ni, VASP's U, which acts on other orbitals than our DFT code's, gave the d states 1 to 9 points more of the valence edge, in one made the lowest empty state another band's, and moved the d states' centre up by up to 0.4 eV and the anion's p down by up to 0.6 in the five where those were compared, while another choice of orbitals often changes a share by 10 to 60% of itself."}, "notes": ["Our DFT code projects the states on free atoms' orbitals, made orthogonal by Löwdin's method, and our own script averages over energy, so counts and shares are approximate.", "A shell's centre is the mean energy of the middle 80% of its filled states, over all its element's atoms, and its marks are the means around their 10% and 90% points. Its count includes its share of the bonds, so a formally empty shell has one too.", "What a shell has below the lowest energy that is counted, as in the 2s bands of N, O and F, is left out, so its count can be short.", "Energies are from the Fermi level, and states are counted down to −12 eV. A shell may have gaps between its marks, so its centre is a mean and needn't be a level. Weight in a distant band can pull a mark far out, and the centre too.", "The U lowers the filled states of the shell that it acts on and raises the empty ones, so these figures depend on its size.", "Densities of states are of both spins, and are converged to about 5%, except beside narrow peaks and in dips. Those at the Fermi level are averaged over about 0.1 eV, so beside a steep edge they take in its tail.", "The rest of the states lies in shells that aren't named, such as most elements' outer s, or in no orbital, as between the atoms. Most metals' empty p shells aren't projected on, so their neighbours' counts and shares take in part of that weight.", "The empty d shell of Sr is projected on for the shares, and not for the counts.", "The d shells of Sr and La are wide enough to take in part of the neighbours' states, so their weight in the filled states and at the Fermi level can be too high.", "The f shell of La is empty in the free atom, so its count is mixed in from other states, and its weight in the filled states and at the Fermi level depends much on the projection.", "The remaining notes are on the crystal's structure and ground state.", "r²SCAN+U can choose the wrong magnetic order, or give one to a crystal that really has none."], "caution": "The crystal's structure or ground state is in some doubt; see the notes after the results.", "structure": {"cell": {"a": 7.665}, "sites": [["Sr", "6b", 0, 0.5, 0.5], ["La", "2a", 0, 0, 0], ["Mn", "8c", 0.25, 0.25, 0.25], ["O", "24h", 0, 0.2467, 0.2467]], "relaxed_in": "r²SCAN+U (U = 1.7 eV on Mn)", "starting_structure": "a calculated one from the Alexandria database"}, "values": {"filled_shells": {"La 5d": {"electrons_per_atom": 1.1, "centre_eV": -3.43, "lower_mark_eV": -5.9, "upper_mark_eV": -1.6}, "La 4f": {"electrons_per_atom": 0.2, "centre_eV": -2.4, "lower_mark_eV": -5.2, "upper_mark_eV": -1.2}, "Mn 3d": {"electrons_per_atom": 4.8, "centre_eV": -4.57, "lower_mark_eV": -6.2, "upper_mark_eV": -1.5}, "O 2p": {"electrons_per_atom": 5.1, "centre_eV": -3.17, "lower_mark_eV": -5.8, "upper_mark_eV": -1.3}}, "states_at_the_fermi_level_per_eV_per_atom": 0.095, "mean_states_per_eV_per_atom_in_ranges_from_the_fermi_level": {"−1.5 to 0 eV": 0.41, "−0.3 to 0 eV": 0.11, "0 to 0.3 eV": 0.079, "0 to 1.5 eV": 0.096}, "shares_at_the_fermi_level_percent": {"Mn 3d": 63, "O 2p": 27, "the rest": 10}, "states_at_the_fermi_level_per_eV_per_atom_of_its_element": {"Sr 4d": 0.001, "La 5d": 0.001, "La 4f": 0.0, "Mn 3d": 0.3, "O 2p": 0.043}}, "ground_state": {"method": "r²SCAN+U", "program": "our DFT code", "energy_above_hull_meV_per_atom": 10, "magnetic_order": "antiferromagnetic", "kind_of_order_is_decided_in_this_method": false}, "notes_on_the_results": {"notes": ["Within 1.5 eV of the Fermi level the density of states, per eV and atom and averaged over about 0.1 eV, is highest (1.43) at the lower end of that range. Within 1.5 eV of the Fermi level it is lowest (0.027) at −0.60 eV.", "The remaining notes are on the crystal's structure and ground state.", "The magnetic order is undecided, since the lowest states are too close to rank with confidence.", "In its magnetic order, a distortion strains the crystal by up to 1.2%, which is averaged out in the structure that is given.", "The electrons with a U may settle in several states, and this is the lowest that a search found in this cell.", "The crystal comes out as a metal with its U, which suits insulators: a U favours moments, and an order of charges or orbitals that would open a gap can be missed."]}, "run_times": {"this_property": ["Our DFT code, r²SCAN+U single point with density of states, 2 runs (40 atoms, 5×5×5 k-mesh, 9×9×9 k-mesh for the density of states, spin-polarised): 2.1 to 3.5 min each on 16 vCPUs (Intel Xeon).", "Of these, the runs added for the analysis of the shells (methods run: r²SCAN+U) used 33 vCPU-minutes.", "Of these, the runs added for the analysis of the Fermi level (methods run: r²SCAN+U) used 56 vCPU-minutes.", "A calculation may also rest on runs that weren't added for it."]}}